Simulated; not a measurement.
{"formula": "SrPtBi2", "space_group": "Cmcm", "property": "relaxed structure and formation energy", "method": {"name": "r²SCAN+rVV10", "program": "dft"}, "notes": ["A learned potential took the relaxation's first steps, and DFT finished it. No distortion of lower symmetry was looked for, except any that an order of spins or orbitals brings, so the crystal may be unstable against one.", "The values with spin–orbit coupling rest on a further run, with no atom moved. All the others leave it out. In our tests on four compounds of Pb, formation energies lay 0.12 eV per atom below measured enthalpies on average without the coupling, and 0.03 below with it.", "The hull is built from a list of measured and predicted phases of these elements, in the same method. Most of those were relaxed by a learned potential and then loosely by DFT, which in a few left the potential's cell as it was.", "In our tests the cohesive energies of 22 transition metals missed by 0.4 eV per atom on average, and a compound carries its elements' errors in proportion.", "Without spin–orbit coupling, which lowers free atoms of Tl, Pb, Bi and Po, the cohesive energy is too high.", "The states at the Fermi level are averaged over about 0.1 eV.", "A label such as Bi1 counts that element's sites, in the structure's order.", "The formation energy is relative to fcc Sr (ferromagnetic in r²SCAN+rVV10, unlike the real metal; the moments lower that metal by about 8 meV per Sr atom), fcc Pt and rhombohedral Bi."], "values": {"formation_energy_eV_per_atom": -0.621, "energy_above_hull_meV_per_atom": 65, "cohesive_energy_eV_per_atom": 3.91, "band_gap_eV": 0.0, "states_at_fermi_level_per_eV_per_atom": 0.32, "unenhanced_sommerfeld_coefficient_mJ_per_K2_per_mol_of_atoms": 0.76, "density_g_per_cm3": 9.93, "volume_Å3_per_atom": 29.31, "magnetic_order": "none", "formation_energy_with_spin_orbit_eV_per_atom": -0.566, "band_gap_with_spin_orbit_eV": 0.0, "states_at_fermi_level_with_spin_orbit_per_eV_per_atom": 0.34, "dimensions_of_bonding": 3, "is_polar": false, "nearest_neighbours_Å": {"Pt–Bi": 2.69, "Sr–Bi": 3.52}, "neighbours": {"Sr": "10 Bi at 3.52 to 3.82 Å and 5 Pt (4 at 3.82 and 1 at 3.92 Å)", "Pt": "5 Bi (1 at 2.69, 2 at 2.74 and 2 at 2.83 Å) and 5 Sr (4 at 3.82 and 1 at 3.92 Å)", "Bi1": "1 Pt at 2.69 Å, 2 Bi at 3.04 Å and 6 Sr (2 at 3.70 and 4 at 3.74 Å)", "Bi2": "4 Pt (2 at 2.74 and 2 at 2.83 Å), 4 Sr (2 at 3.52 and 2 at 3.82 Å) and 4 Bi at 3.54 Å"}, "lowest_mixture_of_other_formulas": [{"formula": "SrPtBi", "space_group": "Pnma", "share_of_atoms": 0.45, "formation_energy_eV_per_atom": -0.868, "structure_is_from": "Alexandria"}, {"formula": "PtBi2", "space_group": "Pbca", "share_of_atoms": 0.3, "formation_energy_eV_per_atom": -0.274, "structure_is_from": "the Materials Project"}, {"formula": "Sr2Bi3", "space_group": "Pnna", "share_of_atoms": 0.25, "formation_energy_eV_per_atom": -0.855, "structure_is_from": "the Materials Project"}], "energy_above_that_mixture_meV_per_atom": 65}, "structure": {"cell": {"a": 4.789, "b": 18.854, "c": 5.193}, "sites": [["Sr", "4c", 0, 0.1074, 0.25], ["Pt", "4c", 0, 0.3153, 0.25], ["Bi", "4c", 0, 0.4579, 0.25], ["Bi", "4c", 0, 0.7441, 0.25]], "relaxed_in": "r²SCAN+rVV10", "before_relaxation": {"source": "a calculated one from the Alexandria database", "space_group": "Cmcm", "cell": {"a": 4.84, "b": 19.342, "c": 5.214}, "sites": [["Sr", "4c", 0, 0.1075, 0.25], ["Pt", "4c", 0, 0.3171, 0.25], ["Bi", "4c", 0, 0.4576, 0.25], ["Bi", "4c", 0, 0.7455, 0.25]]}}, "notes_on_the_results": {"notes": ["Another structure of this formula, one from OQMD in space group Pnma, lies 53 meV per atom below the crystal. That structure has a formation energy of −0.674 eV per atom and 27.7 Å³ per atom, and is listed with 48 atoms in its primitive cell. On its own mesh of k-points, that structure's gap is zero in r²SCAN+rVV10.", "No lower state came from starting with parallel or opposed spins."], "on_the_method": {"known_error": "On compounds with a large volume per atom in our tests, it missed measured formation enthalpies by 0.06 eV per atom and volumes by 1.7% on average. Its competing phases and elements may have used any of our builds. Put on one zero, their energies agreed within 0.13 meV per atom in nine of ten, but about one magnetic run in fifty ended in another state."}}, "run_times": {"relaxation_and_ground_state": ["The learned potential PET-MAD, first guess at the structure, which DFT may not use (8 atoms): 8 s on 4 vCPUs (Intel Xeon).", "r²SCAN+rVV10 single point, 5 runs (8 atoms): from 17 s (189 k-points, light settings) to 19 s (192 k-points, light settings) on 4 vCPUs (Intel Xeon), summing to 90 s.", "r²SCAN+rVV10 single point, 8 runs: from 8 s (8 atoms, 189 k-points, spin-polarised, light settings) to 12 s (8 atoms, 450 k-points) on 16 vCPUs, summing to 75 s.", "r²SCAN+rVV10 relaxation, 2 runs (8 atoms): 27 s (450 k-points, 6 steps) and 42 s (160 k-points, 8 steps) on 16 vCPUs (Intel Xeon).", "r²SCAN+rVV10 single point with band energies (8 atoms, 216 k-points, bands at 202 k-points): 5 s on 16 vCPUs (AMD EPYC).", "r²SCAN+rVV10 single point with density of states (8 atoms, 72 k-points, 576-point k-mesh for the density of states): 9 s on 16 vCPUs (Intel Xeon).", "r²SCAN+rVV10+SOC single point with density of states (8 atoms, 72 k-points, 576-point k-mesh for the density of states): 19 s on 16 vCPUs (Intel Xeon).", "Together these used 54 vCPU-minutes."]}}